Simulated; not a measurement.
{"film": "amorphous Ga–Zn oxide (Ga:Zn = 5:1)", "defect": "one added F", "series": "Added F atoms in amorphous Ga–Zn oxide (Ga:Zn = 5:1), from site to site", "method": "Plane-wave PAW DFT in our DFT code, at the one k-point (¼, ¼, ¼) and at the film's own fixed lattice. r²SCAN found the structures, with the middle of a smooth cutoff at 330 eV in the searches and then at 540 eV. HSE06, DD-PBE0 and HISS are single points at those structures, at 510 eV. DD-PBE0 has 1/ε∞ = 0.309 of exact exchange, by the film's calculated ε∞, and HISS is a double range-separated hybrid. An even number of electrons was relaxed without spin, and then tested for a lower magnetic state in r²SCAN, but not in the hybrids. \"HSE06, relaxed\" is no single point, but has each structure converged again in HSE06. At each charge DFT relaxed starting structures about the site. Where a first round of those gave a form of the wanted sort, with an even number of electrons, a learned potential proposed more. The lowest form of that sort was taken, which needn't be the lowest in the cell. Where hops were searched, it then settled, step by step, into any lower minimum that it reaches with its charge kept, either over less than 0.2 eV or, if that minimum is no hop away, by a way no higher than its lowest hop. The film wasn't annealed about it. Only the ion F⁻ was searched, between the film's atoms or in the place of an O that it pushes out. The first starts lay within about 3.5 Å of the chosen O, and were followed wherever they relaxed to. A formation energy has the Fermi level at the same method's conduction edge, counts F from ½F₂ at rest, and has Kumagai and Oba's correction for a charge's images. The edges are from a 2×2×2 mesh through Γ. Electrons that spread over more than a quarter of the atoms are the band's, and give no value. Atoms' charges and spins, lengths and harmonic wavenumbers are r²SCAN's, the last with all but the defect's own atoms held. A free energy adds the ideal gases, those atoms' modes and an O₂'s spin states, less the chosen O's three modes for each O of the film that those atoms include or replace, and no other change in the film's vibrations or edges. To see whether the glass itself had relaxed, each of r²SCAN's forms was undone and relaxed, which can miss a gain. A form one hop away wasn't, and may include one. It's the end of a hop that was recorded, and others may end lower. In, Ga and Zn count as bonded to O, F or N within 2.65, 2.35 and 2.5 Å, and to Cl within 0.35 more. Two anions are bonded within 2.1 Å, or 2.3 with Cl. A metal's count of O leaves out an added O₂. Its bond to O is broken or made if it passes that length by 0.15 Å on both sides. Coordinates are in Å from the middle of the defect's anions, or from the O that has most of a lone hole, as are a form's distances to the chosen site and to other forms. The film's change leaves out any atom that is added or taken out, with its bonds.", "film's_making": "The film is modelled by 8 cubic, periodic and stoichiometric cells of 174 atoms, with no surface and no hydrogen of their own. A learned potential cooled each from a melt, at 10 K/ps from 1,900 to 700 K, at no pressure. r²SCAN relaxed the cells to zero pressure, though a cube keeps a shear stress of about 1 GPa, and aged them: it put a vacancy (neutral, and +2) or a proton at each O, or a hydride beside each metal atom, relaxed, undid that and relaxed again, and kept any form that was over 0.04 eV lower with no O–O or metal–metal bond. A wider search can still find lower ones. A sputtered or ALD film isn't made so, and its structure may differ.", "known_errors": "At 30 sites of ten such defects in three compositions, r²SCAN's search was repeated with up to twice the starts and other random shakes. Of their 55 forms, 51 kept their energy within 0.05 eV. The other four differed by 0.3 to 0.5 eV (20 to 35% of r²SCAN's mean gap), two each way, so a search can miss a lower form. In cells four times as large, relaxed again in r²SCAN at the lower cutoff and with no new search, 55 formation energies moved by 0.13 eV, and 39 levels by 0.12 (root mean squares; both about 9% of that gap). Those of charged added O, of two holes and of two trapped electrons moved by up to 0.5. At the same structures, 16 r²SCAN levels differed in VASP by 0.04 eV, and 47 formation energies by 0.08 (root mean squares; 3 and 6% of that gap).", "lab_check": "No energy or level of this defect in an amorphous film was compared with a measurement, so those and their trends with composition are unchecked. In crystals, the enthalpies of making ZnF₂ and GaF₃ from their metals' oxides and F₂, with O₂ given off, were compared with measured ones, at 298 K and with r²SCAN's harmonic modes. HSE06's were 2.5% off (0.05 eV for each F; a root mean square), within our bar of 0.2 eV, r²SCAN's and DD-PBE0's 3%, and HISS's 6%. HSE06's gap of amorphous InGaZnO₄ is 21% under measured ones, and DD-PBE0's and HISS's are 8 to 9% over.", "cell": {"atoms": "Ga60 Zn12 O102", "side_Å": 12.78, "film's_density_g/cm³": 5.2}, "site": "cell 6, site 141, an O that was chosen at random, apart from its cell's others", "cell's_gap_eV": {"r²SCAN": 2.15, "HSE06": 3.37, "DD-PBE0": 4.68, "HISS": 4.33, "HSE06, relaxed": 3.42}, "calculated_static_permittivity_in_the_correction": 11.0, "charges": [{"charge": "−1", "starting_structures": "54", "it_is": "a fluoride ion", "its_anions": [{"atom": "F", "its_metals_(and_how_many_O_each_has)": "Ga at 1.94 Å (4 O), Ga at 1.95 Å (4 O)", "Bader_charge_e": -0.78}], "from_the_chosen_site_Å": 7.06, "film's_change": {"furthest_move": "O by 0.33 Å"}, "atoms_within_3.5_Å_xyz": "F 0.00 0.00 0.00; Ga 0.91 0.07 1.71; Ga 1.19 1.22 -0.95; O 2.32 0.71 0.52; O -0.03 2.52 -0.25; O -0.29 -1.24 2.26; O -0.36 -2.28 -1.31; O 1.61 -0.15 -2.18; O -2.59 -0.95 0.25; O -0.03 1.60 2.43; Ga -1.94 -1.80 1.81; Ga -2.14 -2.12 -1.15; Ga 1.49 -2.80 -0.92; O -2.58 1.67 -1.40; Zn 0.27 -1.41 -3.06; Ga -3.36 0.69 -0.10; Ga -0.21 3.15 1.44", "its_own_atoms'_wavenumbers_cm⁻¹": [440, 370, 231], "formation_energy_eV": {"r²SCAN": -3.43, "HSE06": -3.47, "DD-PBE0": -4.1, "HISS": -4.14, "HSE06, relaxed": -3.49}, "of_which_the_images'_correction_in_r²SCAN_eV": 0.15, "to_add_for_a_free_energy_eV": {"against": "1 bar of F₂", "100 °C": 0.35, "250 °C": 0.48}}], "notes": ["At charge −1, this is the form into which it settled while its hops were searched, 0.06 eV under the first search's lowest in r²SCAN."], "note_on_the_runs": "A run of rough relaxations has up to four, with the time of all and the steps of the longest.", "run_times": ["rough r²SCAN relaxations of a search, in our DFT code, 18 runs (174 to 175 atoms): 93 to 3,920 s each on 4 vCPUs (AMD EPYC, Intel Xeon).", "relaxations with a learned potential, and not DFT (175 atoms): 6 s on one shared H100.", "r²SCAN relaxation and single point, in our DFT code, 3 runs (174 to 175 atoms): 434 to 545 s each on 8 vCPUs (Intel Xeon).", "single points in HSE06, DD-PBE0, HISS, with the search for lower states, in our DFT code, 3 runs (174 to 175 atoms): 50 to 51 s each on one H100.", "HSE06 relaxation and single point, in our DFT code, 3 runs (174 to 175 atoms): 21 to 27 s each on one H100.", "r²SCAN force constants by finite differences, in our DFT code, 3 runs (174 to 175 atoms): 159 to 500 s each on 8 vCPUs (AMD EPYC, Intel Xeon).", "the molecule F₂ in each method, with its modes, in our DFT code (2 atoms): 155 s on 8 vCPUs (AMD EPYC).", "single points in r²SCAN, HSE06, DD-PBE0, HISS, with the search for lower states, in our DFT code (174 atoms): 133 s on one H100.", "single points in HSE06, with the search for lower states, in our DFT code (174 atoms): 40 s on one H100."]}